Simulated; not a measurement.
{"formula": "ZrTi2Ir3", "space_group": "P4/mmm", "property": "optical response and colour of a metal", "method": {"name": "r²SCAN", "program": "dft", "known_error": "In our tests on 21 metals, its reflectance near 633 nm missed the measured one by 4 percentage points in the median, but by 19 to 28 in copper, TiN and AuAl₂, and in an earlier test by 38 in VN."}, "notes": ["The spectrum is that of independent particles, without local fields or spin–orbit coupling. The free electrons' damping isn't calculated, but taken as 0.1 eV. The transitions between bands are smeared by 0.1 eV, and their lifetimes, which would smooth peaks and dips, are left out.", "A reflectance is a flat surface's at normal incidence, and the colour is that of its mirror reflection in daylight. They and ε are means over polarisations. The film is free-standing and has that mean ε, and the sunlight is AM1.5G. The sphere is far smaller than the wavelength, and a value for a range is a mean over photon energy. The dip is the lowest clear local minimum from 390 to 750 nm, and its place is only rough.", "The lowest plasmon is taken as the first energy at which ε₁ rises through zero with an ε₂ under 2, or under 5 if that zero is sharp. The strongest peak of energy loss can lie far higher. Over 8 eV ε₁ often grazes zero, so the plasmon can be many eV wide, and another zero could have counted. Its energy hasn't been tested against measurement."], "structure": {"cell": {"a": 3.002, "c": 10.477}, "sites": [["Zr", "1a", 0, 0, 0], ["Ti", "2g", 0, 0, 0.3404], ["Ir", "1d", 0.5, 0.5, 0.5], ["Ir", "2h", 0.5, 0.5, 0.1958]], "relaxed_in": "r²SCAN", "starting_structure": "a calculated one from the Alexandria database"}, "values": {"unscreened_plasma_energy_of_free_electrons_eV": 3.71, "least_unscreened_plasma_energy_over_polarisations_eV": 2.14, "polarisation_of_plasmon_and_onset": "across c", "lowest_plasmon_eV": 13.1, "interband_onset_eV": null, "reflectance_percent": {"450 nm": 50, "550 nm": 59, "633 nm": 57, "650 nm": 56}, "permittivity_at_633_nm": {"ε1": 15, "ε2": 33}, "dip_in_reflectance": {"wavelength_nm": 460, "reflectance_percent": 50}, "interband_ε2": {"0.5 eV": 61, "0.75 eV": 49, "1 eV": 41, "1.25 eV": 27, "1.5 eV": 25, "2 eV": 35, "3 eV": 22, "5 eV": 15}, "colour_CIELAB": {"L*": 81, "a*": -2, "b*": 7, "C*": 7}, "sunlight_absorbed_by_an_opaque_piece_percent": 42, "daylight_through_a_10_nm_film_percent": 14, "width_of_hyperbolic_range_eV": 0.0, "absorption_of_a_small_sphere_in_water_um2_per_um3": {"400 to 700 nm": 9.5, "700 to 1350 nm": 4.2}, "mean_interband_ε2_from_800_to_2500_nm": 40}, "ground_state": {"method": "r²SCAN", "program": "dft", "energy_above_hull_meV_per_atom": 35, "magnetic_order": "none"}, "notes_on_the_results": {"notes": ["The free electrons' plasma energy is 3.71 eV (4.3 across c and 2.1 along c). The plasmon is given for light polarised across c, where the crystal conducts best. That polarisation's ε₁ first rises through zero at 0.94 eV, but with an ε₂ of 35 that is too damped to count as a plasmon. The lowest zero that is sharp, or has little loss, is the plasmon at 13.10 eV.", "Up to 8 eV, the mean ε₂ of the transitions between bands has a local peak of 35 at 2.1 eV. For light polarised across c, the ε₂ of the transitions between bands is already over 1 at 0.3 eV, the lowest energy that is looked at, so no onset is given. A clear window, in which it stays under 1 just above the plasmon, is looked for only where the plasmon lies under 5 eV.", "At 633 nm, depending on the polarisation, it reflects 60% across c and 53% along c, a contrast of 6 points by the unrounded values.", "The absorption of a small sphere of it in water has no strong, clear peak between 0.5 and 5 eV, but rises to 34 μm² per μm³ by 5 eV. The sphere's plasmon needs ε₁ near −3.5 and a small ε₂.", "From 3.15 eV to 4.27 eV, ε₁ is negative for one polarisation and positive for another, and that is the widest of several such stretches. But to count as hyperbolic it has to be larger in size than ε₂ in both, and no such range is 0.05 eV wide. Within that stretch it comes nearest at 3.52 eV, where ε is −3.5 + 20i across c and 6.5 + 24i along c."]}, "run_times": {"this_property": ["r²SCAN single point with independent-particle optics (6 atoms, 588 k-points, 147-point k-mesh for the optics, 105 bands, k·p interpolation between the k-points): 67 s on 4 vCPUs (AMD EPYC)."]}}